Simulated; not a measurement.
{"formula": "LaZr3F15", "space_group": "R3m", "property": "electronic permittivity and Born charges", "method": {"name": "HSE06 perturbation theory, with the ions held, on the structure from r²SCAN", "program": "dft", "known_error": "In our tests of HSE06 on 19 crystals without moments, the electronic permittivity was typically 2% from the measured one, and at worst 35% too low."}, "notes": ["The indices and the reflectance, at normal incidence, hold well below the gap and above the vibrations, and the polarisability is by Clausius and Mossotti's relation. A single permittivity is a mean over directions, and the single index and the reflectance follow from the mean electronic permittivity. The principal indices are listed lowest first, and the birefringence is their spread.", "Tensors have x along a and y in the plane of a and b, and a Born tensor is that of the atom at its site's listed position, with a row for each direction of the field. An element's sites are numbered in the structure's order.", "The structure's stability wasn't tested in HSE06.", "The remaining notes are on the crystal's structure and ground state.", "The gap of a halide in r²SCAN is typically 25 to 35% too narrow, by our tests."], "structure": {"cell": {"a": 12.407, "c": 6.213}, "sites": [["La", "3a", 0, 0, 0.0217], ["Zr", "9b", 0.1442, 0.8558, 0.5161], ["F", "9b", 0.0741, 0.9259, 0.3107], ["F", "9b", 0.0801, 0.9199, 0.755], ["F", "9b", 0.2189, 0.7811, 0.7028], ["F", "18c", 0.0802, 0.3746, 0.2954]], "relaxed_in": "r²SCAN", "starting_structure": "a calculated one from the Open Quantum Materials Database"}, "values": {"electronic_permittivity": 2.34, "refractive_index": 1.53, "principal_refractive_indices": [1.528, 1.528, 1.529], "birefringence": 0.001, "reflectance_below_the_gap": 0.044, "electronic_polarisability_Å3_per_formula_unit": 20.3, "electronic_permittivity_tensor": [[2.33, 0, 0], [0, 2.33, 0], [0, 0, 2.34]], "born_charges_e": [{"site": "La", "mean": 4.48, "tensor": [[4.38, 0, 0], [0, 4.38, 0], [0, 0, 4.66]]}, {"site": "Zr", "mean": 4.97, "tensor": [[5.05, -0.11, -0.24], [-0.11, 4.93, 0.14], [-0.13, 0.07, 4.93]]}, {"site": "F1", "mean": -1.36, "tensor": [[-1.48, 0.47, -0.9], [0.47, -0.94, 0.52], [-0.89, 0.52, -1.67]]}, {"site": "F2", "mean": -1.27, "tensor": [[-1.35, 0.36, 0.85], [0.36, -0.94, -0.49], [0.8, -0.46, -1.52]]}, {"site": "F3", "mean": -1.27, "tensor": [[-1.78, 0.64, -0.5], [0.64, -1.04, 0.29], [-0.47, 0.27, -0.99]]}, {"site": "F4", "mean": -1.28, "tensor": [[-1.4, 0.69, -0.63], [0.69, -1.28, 0.54], [-0.63, 0.54, -1.15]]}]}, "ground_state": {"method": "r²SCAN", "program": "dft", "energy_above_hull_meV_per_atom": 23, "magnetic_order": "none"}, "run_times": {"this_property": ["HSE06 single point (19 atoms, 3×3×3 k-mesh): 15 s on 16 vCPUs (AMD EPYC).", "HSE06 DFPT permittivity and Born charges with their ground state (19 atoms, 3×3×3 k-mesh, further k-points of its own for the field's response): 37 s on 32 vCPUs (AMD EPYC).", "Together these used 24 vCPU-minutes."]}}